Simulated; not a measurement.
{"formula": "Na2MnSn2S6", "space_group": "C2/m", "property": "effective masses", "method": {"name": "r²SCAN without spin–orbit coupling or phonons, as the bare bands' conductivity masses, averaged over each edge's carriers at 300 K", "program": "The DFT code and BoltzTraP2 26.3.1", "known_error": "We have no test on magnets or on bands as narrow as its holes', whose masses depend strongly on the functional, and whose real carriers often hop as small polarons."}, "notes": ["A carrier's mass is the harmonic mean over directions.", "The distance to the next band is the least at one k-point, among the states within 0.1 eV of the edge.", "The masses are averaged over magnetic domains.", "The moments are held in their order, which a real crystal may have lost at 300 K. Another order, even of nearly the same energy, can halve or double a heavy mass.", "Values are capped at 50 mₑ. A heavier mass is only rough, and the interpolation's noise can make it far too light.", "The remaining notes are on the crystal's structure and ground state.", "r²SCAN can choose the wrong magnetic order, or give one to a crystal that really has none."], "caution": "Some of these results are doubtful; see the notes after them.", "values": {"electron_mass_mₑ": 0.85, "electron_masses_by_direction_mₑ": {"along a": 0.58, "along b": 0.75, "normal to the ab plane": 2.1}, "electron_density_of_states_mass_mₑ": 1.2, "effective_density_of_conduction_states_at_300_K_per_cm3": 3.1e+19, "distance_to_the_next_conduction_band_of_its_spin_eV": 0.24, "hole_mass_mₑ": 3.5, "hole_masses_by_direction_mₑ": {"along a": 1.6, "along b": 4.5, "normal to the ab plane": "over 50"}, "hole_density_of_states_mass_mₑ": 8.0, "effective_density_of_valence_states_at_300_K_per_cm3": 5.7e+20, "distance_to_the_next_valence_band_of_its_spin_eV": 0.16}, "structure": {"cell": {"a": 6.448, "b": 11.168, "c": 7.104, "beta": 107.74}, "sites": [["Na", "4g", 0, 0.1646, 0], ["Mn", "2c", 0, 0, 0.5], ["Sn", "4h", 0, 0.332, 0.5], ["S", "4i", 0.2668, 0, 0.2925], ["S", "8j", 0.2395, 0.171, 0.7141]], "relaxed_in": "r²SCAN", "starting_structure": "a calculated one from the Alexandria database"}, "ground_state": {"method": "r²SCAN", "program": "dft", "energy_above_hull_meV_per_atom": 0, "magnetic_order": "antiferromagnetic"}, "notes_on_the_results": {"notes": ["Holes: 1.65 mₑ along a, 4.52 along b and 53 normal to the ab plane, with a harmonic mean of 3.55. Their density-of-states mass, with all bands and valleys, is 7.98 mₑ. At the edge's own wavevector, the next band of its spin lies 0.27 eV lower. Among the states within 0.1 eV of the edge, that vertical distance falls to about 0.16 eV.", "The gap of these bands, 0.93 eV, is well under HSE06's, 1.81, so their edges may be other states than the real ones, or have other shapes.", "The magnetic cell is twice as large as the crystal's primitive cell. That folds the bands, so the next band can be the same one, brought from another wavevector.", "The remaining notes are on the crystal's structure and ground state.", "Without a U, the gap in r²SCAN of a compound with moments on an open d shell can be several times too narrow."]}, "run_times": {"this_property": ["r²SCAN single point with band energies, 6 runs (22 atoms, 90 k-points, spin-polarised): from 25 s (bands at 1 k-point) to 3.2 min (bands at 320 k-points) on 16 vCPUs, summing to 9.9 min.", "BoltzTraP2, band interpolation and Boltzmann transport (22 atoms, 10 bands, 590 irreducible k-points): 8 s on 4 vCPUs (AMD EPYC).", "Together these used 2.7 vCPU-hours."]}}